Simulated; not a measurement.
{"formula": "YPd4AuAl2", "space_group": "I4/mmm", "property": "electric field gradients and quadrupole couplings", "method": {"name": "r²SCAN", "program": "our DFT code", "known_error": "These runs use's own PAW data, which differ from the ground state's."}, "notes": ["The gradients are for atoms at rest. Vzz is the tensor's principal value of largest size. A coupling is the size of eQVzz/h, for the isotope's tabulated quadrupole moment Q (Stone, IAEA, INDC(NDS)-0833, 2021).", "Spin–orbit coupling is left out, which can move the gradients at and beside Au. In our tests it moved some heavy elements' by next to nothing, and Bi's in Bi₂Se₃ by over half."], "caution": "Some of these results are doubtful; see the notes after them.", "values": {"sites": {"Y": {"Vzz_1e21_V_per_m2": -2.21, "asymmetry": 0.0}, "Pd": {"Vzz_1e21_V_per_m2": -2.14, "asymmetry": 0.17, "isotope": "105Pd", "quadrupole_coupling_size_MHz": 34.1, "highest_NQR_line_MHz": 10.2}, "Au": {"Vzz_1e21_V_per_m2": -24.1, "asymmetry": 0.0, "Vzz_axis": "along c", "isotope": "197Au", "quadrupole_coupling_size_MHz": 319, "highest_NQR_line_MHz": 159}, "Al": {"Vzz_1e21_V_per_m2": 0.11, "asymmetry": 0.0, "isotope": "27Al", "quadrupole_coupling_size_MHz": 0.388, "highest_NQR_line_MHz": 0.116}}}, "structure": {"cell": {"a": 4.205, "c": 14.531}, "sites": [["Y", "2a", 0, 0, 0], ["Pd", "8g", 0, 0.5, 0.1452], ["Au", "2b", 0, 0, 0.5], ["Al", "4e", 0, 0, 0.2526]], "relaxed_in": "r²SCAN", "starting_structure": "a calculated one, made by putting other elements into a structure from the Materials Project or the Crystallography Open Database and relaxing it with the learned potential PET-OMat"}, "ground_state": {"method": "r²SCAN", "program": "our DFT code", "energy_above_hull_meV_per_atom": 0, "magnetic_order": "none"}, "notes_on_the_results": {"notes": ["By Löwdin's projections in our DFT code, Au's d orbitals hold 9.63 electrons, and dxy + dx²−y² − (dxz + dyz)/2 − dz² is −0.03, with z along the axis of Vzz. These counts move charge from anions to cations, so they compare only between sites with like neighbours, and to about 0.03 electron. A positive imbalance makes Vzz more positive, but uneven p orbitals, which aren't counted, often outweigh it.", "The gradient at Pd is what is left of large parts that cancel. In our repeats of gradients over 0.3 × 10²¹ V/m² that passed our other checks, our DFT code's and VASP's sizes differed by over a quarter at 3 of 36 sites of Pd.", "The gradient at Au is less sure than the known error says. Those of linear gold(I) were 11 to 38% too small, and those of square-planar gold(III) up to 1.9 mm/s off, most of all where the measured one is near zero.", "At Y, Pd and Al, a coarser mesh of k-points may change the gradient by up to a quarter, or by 0.04 × 10²¹ V/m² where it is small."]}, "run_times": {"this_property": ["Our DFT code, r²SCAN single point with electric field gradients (8 atoms, 3,087 k-points): 66 s on 4 vCPUs (Intel Xeon).", "Our DFT code, r²SCAN single point with electric field gradients on a coarser k-mesh as a check (8 atoms, 1,728 k-points): 21 s on 4 vCPUs (Intel Xeon).", "Our DFT code, r²SCAN single point (8 atoms, 800 k-points): 19 s on 4 vCPUs (AMD EPYC).", "Together these used 7.1 vCPU-minutes."]}}